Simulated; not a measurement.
{"formula": "Y3ScRu8", "space_group": "R3m", "property": "a calculation that gave no result", "of": {"calculation": "magnetocrystalline anisotropy", "settings": {"functional": "r2SCAN", "self-consistent": false}}, "method": {"name": "magnetocrystalline anisotropy, for the crystal as relaxed in r²SCAN", "program": "dft"}, "caution": "The crystal's structure or ground state is in some doubt; see the notes after the results.", "structure": {"cell": {"a": 5.275, "c": 25.841}, "sites": [["Y", "3a", 0, 0, 0], ["Y", "3a", 0, 0, 0.1258], ["Y", "3a", 0, 0, 0.5014], ["Sc", "3a", 0, 0, 0.6254], ["Ru", "3a", 0, 0, 0.3137], ["Ru", "3a", 0, 0, 0.8139], ["Ru", "9b", 0.1657, 0.8343, 0.8983], ["Ru", "9b", 0.1695, 0.8305, 0.3948]], "relaxed_in": "r²SCAN", "starting_structure": "a calculated one from the Alexandria database"}, "ground_state": {"method": "r²SCAN", "program": "dft", "energy_above_hull_meV_per_atom": 37, "magnetic_order": "ferromagnetic", "kind_of_order_is_decided_in_this_method": false}, "notes_on_the_results": {"notes": ["The anisotropy is not settled, since the spins' response to spin–orbit coupling could not be solved.", "The remaining notes are on the crystal's structure and ground state.", "The magnetic order is undecided, since the lowest states are too close to rank with confidence. DFT often gives a metal weak moments that the real one lacks, so this one's may not be real."]}, "run_times": {"this_calculation": ["r²SCAN single point with force-theorem magnetic anisotropy (12 atoms, 196 k-points, spin-polarised): 99 s on 16 vCPUs (Intel Xeon).", "pymatgen, Ewald sums of magnetic dipoles: 1 s on 4 vCPUs (AMD EPYC).", "r²SCAN single point with force-theorem magnetic anisotropy, stopped by an error (12 atoms, 196 k-points, 1,568-point k-mesh for the non-self-consistent bands, spin-polarised): 5.3 min on 16 vCPUs (Intel Xeon).", "Together these used 1.9 vCPU-hours."]}}